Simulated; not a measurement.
{"formula": "PbBeF4", "space_group": "Pnma", "property": "band gap", "method": {"name": "HSE06, without phonons or spin–orbit coupling, but for the values that name the coupling", "program": "dft", "known_error": "In our tests on ten halides of Tl or Pb, HSE06 without spin–orbit coupling missed the measured gap by 0.3 eV on average, either way."}, "notes": ["The change that spin–orbit coupling makes to the gap is from HSE06 made self-consistent with it.", "In our tests on five halides of Tl or Pb, HSE06's gap with the coupling was 0.4 to 1.0 eV narrower than the measured one.", "Coordinates of k are in the reciprocal axes of the conventional cell."], "caution": "The crystal's structure or ground state is in some doubt; see the notes after the results.", "values": {"band_gap_eV": 6.72, "gap_type": "direct", "valence_top_at": "zone-boundary point k = (0, 0.5, 0.5)", "conduction_bottom_at": "zone-boundary point k = (0, 0.5, 0.5)", "least_direct_gap_eV": 6.72, "band_gap_with_spin_orbit_eV": 6.28, "least_direct_gap_with_spin_orbit_eV": 6.28}, "structure": {"cell": {"a": 8.736, "b": 5.334, "c": 6.996}, "sites": [["Pb", "4c", 0.2428, 0.25, 0.2512], ["Be", "4c", 0.0584, 0.25, 0.764], ["F", "4c", 0.1328, 0.25, 0.5622], ["F", "4c", 0.2003, 0.25, 0.9021], ["F", "8d", -0.0329, 0.0091, 0.7954]], "relaxed_in": "r²SCAN+rVV10", "starting_structure": "a calculated one from the Materials Project"}, "ground_state": {"method": "r²SCAN+rVV10", "program": "dft", "energy_above_hull_meV_per_atom": 58, "band_gap_eV": 5.79, "band_gap_with_spin_orbit_eV": 5.35, "magnetic_order": "none"}, "notes_on_the_results": {"notes": ["The remaining notes are on the crystal's structure and ground state.", "The crystal's relaxation moved far from the starting structure.", "The crystal lies 58 meV per atom above another structure of this formula, one built by analogy with a form of SrBeF₄, in space group P2_1/c."]}, "run_times": {"this_property": ["HSE06 single point with band energies, 2 runs (24 atoms): 17 s (12 k-points, bands at 2 k-points) and 34 s (24 k-points, bands at 5 k-points) on 16 vCPUs (AMD EPYC).", "HSE06+SOC single point with band energies (24 atoms, 12 k-points, bands at 2 k-points): 97 s on 32 vCPUs (AMD EPYC).", "Together these used 65 vCPU-minutes."]}}